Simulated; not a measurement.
{"formula": "Rb3BiNp2O9", "space_group": "P-3m1", "property": "relaxed structure and formation energy", "method": {"name": "r²SCAN+U (U = 1 eV on Np)", "program": "dft", "known_error": "On 18 oxides and halides of Np and Pu in our tests, each left out of the fit of its elements' energies, it missed measured formation enthalpies by 0.04 eV per atom on average, but, partly against estimated enthalpies, it put some halides 0.05 to 0.27 too low."}, "notes": ["A learned potential took the relaxation's first steps, and DFT finished it. No distortion of lower symmetry was looked for, except any that an order of spins or orbitals brings, so the crystal may be unstable against one.", "The values with spin–orbit coupling rest on a further run, with no atom moved and the spins started along c. All the others leave it out. Without spin–orbit coupling, the formation energy of a compound of Pb or Bi is probably too low.", "The hull is built from a list of measured and predicted phases of these elements, in the same method. Most of those were relaxed by a learned potential and then loosely by DFT, which in a few left the potential's cell as it was.", "The energies of the metals with a U, and of O₂, F₂ and Cl₂, each have a shift that is fitted to measured formation enthalpies.", "A label such as Rb1 counts that element's sites, in the structure's order.", "The formation energy is relative to bcc Rb, rhombohedral Bi, Np's fitted energy and O₂'s fitted energy.", "Our list of phases has no other structure of this formula, so none was compared.", "The moments on neptunium are the spins alone, without the orbital moment, which opposes the spin and is usually as large or larger. The real moments on neptunium, and their order, may be quite different, or they may vanish.", "Neptunium has no stable isotope, so this crystal is radioactive.", "The formation energy isn't corrected for spin–orbit coupling.", "In our tests on NpO₂ and PuO₂, the gap in r²SCAN+U was 0.9 to 1.4 eV too narrow (against the measured gaps in McCleskey et al., J. Appl. Phys. 113, 013515, 2013).", "With spin–orbit coupling a gap in r²SCAN+U is usually too narrow, so it needn't be nearer the real one than the gap without.", "r²SCAN+U can choose the wrong magnetic order, or give one to a crystal that really has none."], "caution": "Some of these results are doubtful; see the notes after them.", "structure": {"cell": {"a": 6.126, "c": 7.524}, "sites": [["Rb", "1a", 0, 0, 0], ["Rb", "2d", "1/3", "2/3", 0.3392], ["Bi", "1b", 0, 0, 0.5], ["Np", "2d", "1/3", "2/3", 0.8378], ["O", "3e", 0.5, 0, 0], ["O", "6i", 0.1779, 0.8221, 0.6834]], "relaxed_in": "r²SCAN+U (U = 1 eV on Np)", "before_relaxation": {"source": "a calculated one from the Alexandria database", "space_group": "P-3m1", "cell": {"a": 6.187, "c": 7.596}, "sites": [["Rb", "1a", 0, 0, 0], ["Rb", "2d", "1/3", "2/3", 0.3389], ["Bi", "1b", 0, 0, 0.5], ["Np", "2d", "1/3", "2/3", 0.8385], ["O", "3e", 0.5, 0, 0], ["O", "6i", 0.1785, 0.8215, 0.6844]]}}, "values": {"formation_energy_eV_per_atom": -2.477, "energy_above_hull_meV_per_atom": 20, "band_gap_eV": 1.89, "gap_is_direct": false, "least_direct_gap_eV": 1.97, "density_g_per_cm3": 7.36, "volume_Å3_per_atom": 16.3, "magnetic_order": "antiferromagnetic", "kind_of_order_is_decided_in_this_method": true, "net_moment_μB_per_formula_unit": 0.0, "band_gap_with_spin_orbit_eV": 1.24, "dimensions_of_bonding": 3, "is_polar": false, "nearest_neighbours_Å": {"Np–O": 2.02, "Bi–O": 2.34, "Rb–O": 3.04}, "neighbours": {"Rb1": "12 O (6 at 3.04 and 6 at 3.06 Å) [RbO₁₂ cuboctahedron]", "Rb2": "12 O (9 at 3.07 and 3 at 3.10 Å) [RbO₁₂ cuboctahedron]", "Bi": "6 O at 2.34 Å [BiO₆ octahedron]", "Np": "6 O (3 at 2.02 and 3 at 2.15 Å) [NpO₆ octahedron]", "O1": "2 Np at 2.15 Å (180° apart) and 4 Rb (2 at 3.06 and 2 at 3.10 Å)", "O2": "1 Np at 2.02 Å, 1 Bi at 2.34 Å and 4 Rb (1 at 3.04 and 3 at 3.07 Å)"}, "shortest_distances_of_other_pairs_Å": {"Rb–Bi": 3.74, "Rb–Np": 3.74}, "lowest_mixture_of_other_formulas": [{"formula": "Rb2NpO4", "space_group": "I4/mmm", "share_of_atoms": 0.544, "formation_energy_eV_per_atom": -2.655, "structure_is_from": "the Materials Project"}, {"formula": "Rb2Np2O7", "space_group": "Imma", "share_of_atoms": 0.244, "formation_energy_eV_per_atom": -2.801, "structure_is_by_analogy": true}, {"formula": "Bi6NpO12", "space_group": "R-3", "share_of_atoms": 0.211, "formation_energy_eV_per_atom": -1.734, "structure_is_from": "Alexandria"}], "energy_above_that_mixture_meV_per_atom": 20}, "notes_on_the_results": {"notes": ["Through its 6 O, Bi shares corners with 6 Np. Through its 6 O, Np shares corners with 3 Bi and 3 Np (Np–O–Np 180°). That count leaves out Rb.", "Occupations of the f shells' natural orbitals, out of 1 for each spin, with U = 1 eV on Np: Np, majority 1.00, 0.38, 0.37 × 2, 0.14 × 3 and minority 0.25, 0.24 × 2, 0.14, 0.13 × 2, 0.00. These 5f orbitals are found without spin–orbit coupling, which would mix them, so the real states are combinations of them.", "The electrons with a U may settle in several states, and this is the lowest that a search found in this cell.", "The band gap is indirect, from A to a point near k = (0.31, 0.31, 0.5). The least direct gap lies at A. Here k is in the reciprocal axes of the conventional cell."]}, "run_times": {"relaxation_and_ground_state": ["The learned potential PET-OMat, first guess at the structure, which DFT may not use (15 atoms): 8 s on 4 vCPUs (AMD EPYC).", "r²SCAN+U single point, 12 runs: from 18 s (15 atoms, 36 k-points, light settings) to 2.3 min (15 atoms, 144 k-points, spin-polarised) on 4 vCPUs (Intel Xeon), summing to 9.0 min.", "r²SCAN+U single point, 5 runs (spin-polarised): from 22 s (15 atoms, 36 k-points) to 30 s (30 atoms, 18 k-points, light settings) on 16 vCPUs (Intel Xeon), summing to 2.1 min.", "r²SCAN+U search for the lowest filling of the orbitals, 2 runs (15 atoms, 18 k-points, spin-polarised, light settings): 33 s to 2.4 min each on 4 vCPUs (Intel Xeon).", "r²SCAN+U relaxation (15 atoms, 36 k-points, spin-polarised, 6 steps): 32 s on 16 vCPUs (Intel Xeon).", "r²SCAN+U single point with band energies, 2 runs (15 atoms, 144 k-points, spin-polarised): 24 s (bands at 39 k-points) and 42 s (bands at 7 k-points) on 16 vCPUs.", "r²SCAN+U single point with band energies (15 atoms, 36 k-points, bands at 9 k-points, spin-polarised): 64 s on 4 vCPUs (Intel Xeon).", "r²SCAN+U+SOC single point with band energies, 2 runs (15 atoms, 36 k-points): 2.2 min (bands at 9 k-points) and 3.0 min (with a search for the band edges over many further k-points) on 16 vCPUs.", "Together these used 3.3 vCPU-hours."]}}